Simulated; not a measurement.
{"formula": "CaCl2·4H2O", "space_group": "P2_1/c", "property": "effective masses", "method": {"name": "r²SCAN+rVV10 without spin–orbit coupling or phonons, as the bare bands' conductivity masses, averaged over each edge's carriers at 300 K", "program": "The DFT code and BoltzTraP2 26.3.1"}, "notes": ["A carrier's mass is the harmonic mean over directions.", "The distance to the next band is the least at one k-point, among the states within 0.1 eV of the edge.", "Coordinates of k are in the reciprocal axes of the conventional cell.", "The remaining notes are on the crystal's structure and ground state.", "Another structure of this formula may hold other molecules, as an isomer does, and then isn't a form of the same compound.", "In a crystal of molecules, the gap in r²SCAN+rVV10 was typically 35 to 45% narrower than by G₀W₀ in our tests."], "caution": "Some of these results are doubtful; see the notes after them.", "structure": {"cell": {"a": 6.109, "b": 7.245, "c": 8.765, "beta": 110.63}, "sites": [["Ca", "2a", 0, 0, 0], ["O", "4e", -0.0027, -0.0017, 0.7337], ["O", "4e", 0.2844, 0.2292, 0.0725], ["H", "4e", 0.1092, 0.564, 0.8602], ["H", "4e", 0.1082, 0.5623, 0.1929], ["H", "4e", 0.3902, 0.2385, 0.1854], ["H", "4e", 0.3844, 0.2547, 0.0096], ["Cl", "4e", 0.3244, 0.7219, 0.0802]], "relaxed_in": "r²SCAN+rVV10", "starting_structure": "a calculated one from the Materials Project"}, "values": {"electron_mass_mₑ": 0.48, "electron_masses_by_direction_mₑ": {"at 8° from c": 0.45, "at 8° from the normal to the bc plane": 0.48, "along b": 0.51}, "electron_density_of_states_mass_mₑ": 0.47, "effective_density_of_conduction_states_at_300_K_per_cm3": 8.2e+18, "conduction_bottom_at": "Γ", "distance_to_the_next_conduction_band_eV": 1.87, "hole_mass_mₑ": 4.6, "hole_masses_by_direction_mₑ": {"along b": 1.9, "along [101]": 12, "at 21° from a": 28}, "hole_density_of_states_mass_mₑ": 7.3, "effective_density_of_valence_states_at_300_K_per_cm3": 4.9e+20, "valence_top_at": "zone-boundary point k = (0.5, 0, 0)", "distance_to_the_next_valence_band_eV": 0.0}, "ground_state": {"method": "r²SCAN+rVV10", "program": "dft", "energy_above_hull_meV_per_atom": 19, "magnetic_order": "none"}, "notes_on_the_results": {"notes": ["The remaining notes are on the crystal's structure and ground state.", "The crystal lies 19 meV per atom above another structure of this formula, one from the Materials Project in space group P-1."], "on_the_method": {"known_error": "We have no test on crystals of molecules or on bands as narrow as its holes', whose masses depend strongly on the functional, and whose real carriers often hop as small polarons."}}, "run_times": {"this_property": ["r²SCAN+rVV10 single point with band energies, 5 runs (30 atoms, 24 k-points): from 8 s (bands at 48 k-points) to 25 s (bands at 320 k-points) on 16 vCPUs (AMD EPYC), summing to 90 s.", "BoltzTraP2, band interpolation and Boltzmann transport (30 atoms, 11 bands, 549 irreducible k-points): 8 s on 4 vCPUs (AMD EPYC).", "Together these used 25 vCPU-minutes."]}}